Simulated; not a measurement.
{"formula": "K2Fe(SO4)2·6H2O", "space_group": "P2_1/c", "property": "orbital make-up of the electronic states", "method": {"name": "r²SCAN+U (U = 2.5 eV on Fe), with Löwdin's projections of the states", "program": "our DFT code", "known_error": "In our tests on eleven compounds of Cr to Ni, VASP's U, which acts on other orbitals than our DFT code's, gave the d states 1 to 9 points more of the valence edge, in one made the lowest empty state another band's, and moved the d states' centre up by up to 0.4 eV and the anion's p down by up to 0.6 in the five where those were compared, while another choice of orbitals often changes a share by 10 to 60% of itself."}, "notes": ["Our DFT code projects the states on free atoms' orbitals, made orthogonal by Löwdin's method, and our own script averages over energy, so counts and shares are approximate.", "A shell's centre is the mean energy of the middle 80% of its filled states, over all its element's atoms, and its marks are the means around their 10% and 90% points. Its count includes its share of the bonds, so a formally empty shell has one too.", "Energies are from the valence-band top, and states are counted down to −12 eV, or −17 for K 3p. A shell may have gaps between its marks, so its centre is a mean and needn't be a level. Weight in a distant band can pull a mark far out, and the centre too.", "The U lowers the filled states of the shell that it acts on and raises the empty ones, so these figures depend on its size.", "The shares of the highest filled and the lowest empty state are means over any states that are degenerate with them. Those within 0.3 eV can differ, since a flatter band nearby can outweigh that state.", "The rest of the states lies in shells that aren't named, such as most elements' outer s, or in no orbital, as between the atoms. Most metals' empty p shells aren't projected on, so their neighbours' counts and shares take in part of that weight.", "The remaining notes are on the crystal's structure and ground state.", "In our tests on oxides, the gap in r²SCAN with a U missed measured ones by 0.5 eV on average, and was about as often too wide as too narrow.", "r²SCAN+U can choose the wrong magnetic order, or give one to a crystal that really has none."], "caution": "Some of these results are doubtful; see the notes after them.", "values": {"filled_shells": {"K 3p": {"electrons_per_atom": 6.0, "centre_eV": -12.98, "lower_mark_eV": -13.0, "upper_mark_eV": -12.9}, "Fe 3d": {"electrons_per_atom": 6.2, "centre_eV": -3.06, "lower_mark_eV": -6.1, "upper_mark_eV": -0.2}, "H 1s": {"electrons_per_atom": 0.4, "centre_eV": -8.83, "lower_mark_eV": -10.1, "upper_mark_eV": -6.1}, "S 3p": {"electrons_per_atom": 1.2, "centre_eV": -7.6, "lower_mark_eV": -9.0, "upper_mark_eV": -5.8}, "O 2p": {"electrons_per_atom": 5.0, "centre_eV": -4.97, "lower_mark_eV": -8.9, "upper_mark_eV": -2.2}}, "shares_within_0.3_eV_of_the_valence_band_top_percent": {"Fe 3d": 96, "O 2p": 3, "the rest": 1}, "shares_within_0.3_eV_of_the_conduction_band_bottom_percent": {"Fe 3d": 93, "O 2p": 2, "H 1s": 1, "the rest": 5}, "shares_of_the_highest_filled_state_percent": {"Fe 3d": 96, "O 2p": 3, "the rest": 1}, "shares_of_the_lowest_empty_state_percent": {"Fe 3d": 54, "H 1s": 6, "O 2p": 1, "the rest": 38}, "other_spins_edge_below_the_valence_band_top_eV": 1.35, "other_spins_edge_above_the_conduction_band_bottom_eV": 0.01, "top_and_bottom_have_opposite_spins": false}, "structure": {"cell": {"a": 6.19, "b": 12.146, "c": 8.995, "beta": 103.9}, "sites": [["K", "4e", 0.3427, 0.1579, 0.634], ["Fe", "2a", 0, 0, 0], ["H", "4e", -0.0054, 0.194, 0.8528], ["H", "4e", 0.0779, 0.6035, 0.774], ["H", "4e", 0.099, 0.1245, 0.2579], ["H", "4e", 0.3263, 0.0894, 0.2234], ["H", "4e", 0.3325, 0.6472, 0.5267], ["H", "4e", 0.3375, 0.5629, 0.3939], ["S", "4e", 0.2767, 0.6331, 0.0868], ["O", "4e", 0.0283, 0.119, 0.8246], ["O", "4e", 0.0531, 0.6691, 0.1018], ["O", "4e", 0.1761, 0.1162, 0.1755], ["O", "4e", 0.2582, 0.5736, 0.9413], ["O", "4e", 0.2986, 0.5704, 0.4932], ["O", "4e", 0.38, 0.5587, 0.2157], ["O", "4e", 0.4238, 0.7306, 0.093]], "relaxed_in": "r²SCAN+U (U = 2.5 eV on Fe)", "starting_structure": "a measured one from the Crystallography Open Database"}, "ground_state": {"method": "r²SCAN+U", "program": "our DFT code", "energy_above_hull_meV_per_atom": 0, "magnetic_order": "ferromagnetic", "kind_of_order_is_decided_in_this_method": false}, "notes_on_the_results": {"notes": ["What a shell has below the lowest energy that is counted, as in the 2s bands of N, O and F, is left out, so its count can be short. That limit may run through a band here, so the marks and centres of H 1s may depend on it.", "The highest energy at which K 3p holds most of the states is −12.92 eV, and the next band begins 1.85 eV above that.", "The remaining notes are on the crystal's structure and ground state.", "The magnetic order is undecided, since the lowest states are too close to rank with confidence.", "The electrons with a U may settle in several states, and this is the lowest that a search found in this cell."]}, "run_times": {"this_property": ["Our DFT code, r²SCAN+U single point with density of states (62 atoms, 36 k-points, 315-point k-mesh for the density of states, spin-polarised): 14 min on 16 vCPUs (AMD EPYC)."]}}